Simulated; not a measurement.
{"formula": "BiMnO3", "space_group": "C2/c", "property": "relaxed structure and formation energy", "method": {"name": "r²SCAN", "program": "dft", "known_error": "On oxides and halides in our tests, it missed measured formation enthalpies by 0.07 eV per atom and volumes by 1% on average. Its competing phases and elements may have used one too. Put on one zero, their energies agreed within 0.13 meV per atom in nine of ten, but about one magnetic run in fifty ended in another state."}, "notes": ["A learned potential took the relaxation's first steps, and DFT finished it. No distortion of lower symmetry was looked for, except any that an order of spins or orbitals brings, so the crystal may be unstable against one.", "The values with spin–orbit coupling rest on a further run, with no atom moved and the spins started along c. All the others leave it out. In our tests on four compounds of Pb, formation energies lay 0.12 eV per atom below measured enthalpies on average without the coupling, and 0.03 below with it.", "The hull is built from a list of measured and predicted phases of these elements, in the same method. Most of those were relaxed by a learned potential and then loosely by DFT, which in a few left the potential's cell as it was.", "In our tests the cohesive energies of 22 transition metals missed by 0.4 eV per atom on average, and a compound carries its elements' errors in proportion.", "Without spin–orbit coupling, which lowers free atoms of Tl, Pb, Bi and Po, the cohesive energy is too high.", "A label such as Mn1 counts that element's sites, in the structure's order.", "Without a U, r²SCAN can turn an insulating oxide or halide with moments into a metal.", "r²SCAN can give a metal moments that are too large, or that the real one lacks, and can choose the wrong order."], "caution": "Some of these results are doubtful; see the notes after them.", "values": {"formation_energy_eV_per_atom": -1.675, "energy_above_hull_meV_per_atom": 34, "cohesive_energy_eV_per_atom": 4.48, "band_gap_eV": 0.0, "states_at_fermi_level_per_eV_per_atom": 0.03, "unenhanced_sommerfeld_coefficient_mJ_per_K2_per_mol_of_atoms": 0.08, "density_g_per_cm3": 8.5, "volume_Å3_per_atom": 12.19, "magnetic_order": "ferromagnetic", "kind_of_order_is_decided_in_this_method": false, "net_moment_μB_per_formula_unit": 4.0, "formation_energy_with_spin_orbit_eV_per_atom": -1.584, "band_gap_with_spin_orbit_eV": 0.0, "states_at_fermi_level_with_spin_orbit_per_eV_per_atom": 0.04, "dimensions_of_bonding": 3, "is_polar": false, "nearest_neighbours_Å": {"Mn–O": 1.93, "Bi–O": 2.23}, "neighbours": {"Bi": "8 O at 2.23 to 2.98 Å [1 more O at 3.12 Å]", "Mn1": "6 O (2 at 1.93, 2 at 1.96 and 2 at 1.98 Å) [MnO₆ octahedron, angles 84 to 96°]", "Mn2": "6 O (2 at 2.06, 2 at 2.08 and 2 at 2.11 Å) [MnO₆ octahedron, angles 80 to 106°]", "O1": "2 Mn at 1.96 and 2.08 Å and 2 Bi at 2.27 and 2.46 Å", "O2": "2 Mn at 1.98 and 2.06 Å and 3 Bi (1 at 2.23, 1 at 2.85 and 1 at 2.98 Å)", "O3": "2 Mn at 1.93 and 2.11 Å and 3 Bi (1 at 2.25, 1 at 2.70 and 1 at 2.98 Å)"}, "shortest_distances_of_other_pairs_Å": {"Bi–Mn": 3.17, "Bi–Bi": 3.75, "Mn–Mn": 3.9}, "lowest_mixture_of_other_formulas": [{"formula": "BiMn2O5", "space_group": "Pbam", "share_of_atoms": 0.8, "formation_energy_eV_per_atom": -1.869, "structure_is_from": "the Materials Project"}, {"formula": "Bi2O3", "space_group": "P2_1/c", "share_of_atoms": 0.167, "formation_energy_eV_per_atom": -1.284, "structure_is_from": "the Materials Project"}, {"formula": "Bi", "share_of_atoms": 0.033}], "energy_above_that_mixture_meV_per_atom": 34}, "measured": ["The measured magnetic order is ferromagnetic, by magnetometry, on a single crystal, at low temperature (Mohamed et al., arXiv:1602.03656, 2016).", "The measured net moment is 3.9 μB per formula unit, at 5 K (quoted by Goian et al., arXiv:1209.2321, 2012).", "The measured Curie temperature is about 100 K, by magnetometry, on a single crystal (Mohamed et al., arXiv:1602.03656, 2016).", "The measured pressure of the first change of structure is 1 GPa, to the P2₁/c structure, at room temperature, by x-ray diffraction, on a single crystal (Guennou et al., arXiv:1306.5916, 2013).", "The measured highest Raman-active phonon that isn't an LO mode is 637 cm⁻¹, at 300 K, by Raman spectroscopy, on a single crystal (Toulemonde et al., Physical Review B, 2014).", "The measured static permittivity is about 30, below 100 K, by dielectric spectroscopy, on a polycrystal (Goian et al., arXiv:1209.2321, 2012).", "A real order can be non-collinear, or repeat over a longer distance than any of the few arrangements that are calculated.", "A measured moment includes the orbital part, which a calculation without spin–orbit coupling leaves out.", "Measured: band gap 0.9 eV (monoclinic distorted perovskite, powder, soft X-ray emission and absorption).", "Measured on BiMnO3 (perovskite): density 8.43 g/cm³ (from unit-cell volume).", "Measured: saturation moment per atom 0.72 μB (monoclinic perovskite).", "Measured: saturation moment per atom 0.784 μB (monoclinic distorted perovskite, magnetization)."], "structure": {"cell": {"a": 9.59, "b": 5.534, "c": 9.67, "beta": 108.15}, "sites": [["Bi", "8f", 0.134, 0.2092, 0.6274], ["Mn", "4c", 0.25, 0.25, 0], ["Mn", "4e", 0, 0.243, 0.25], ["O", "8f", 0.0908, 0.1916, 0.0831], ["O", "8f", 0.1589, 0.4663, 0.3804], ["O", "8f", 0.1499, 0.0375, 0.8422]], "relaxed_in": "r²SCAN", "before_relaxation": {"source": "a calculated one from the Materials Project", "space_group": "C2/c", "cell": {"a": 9.709, "b": 5.7, "c": 10, "beta": 110.85}, "sites": [["Bi", "8f", 0.137, 0.2177, 0.6236], ["Mn", "4c", 0.25, 0.25, 0], ["Mn", "4e", 0, 0.213, 0.25], ["O", "8f", 0.096, 0.1747, 0.079], ["O", "8f", 0.1464, 0.4334, 0.3716], ["O", "8f", 0.1494, 0.0433, 0.8344]]}}, "notes_on_the_results": {"notes": ["The states at the Fermi level are averaged over about 0.1 eV. Its bands overlap so little that this average may be what gives it most of them, so they and the Sommerfeld coefficient are only rough.", "The formation energy is relative to rhombohedral Bi, antiferromagnetic δ-Mn (lower in r²SCAN than its usual form) and O₂ molecules.", "Another structure of this formula, one from the Materials Project in space group P2_1/c, lies 2 meV per atom above the crystal, which counts as a tie, and has nearly the same volume.", "A state with opposed spins, which keeps the starting structure's unequal bonds, lies a little higher, and the real crystal may be in it.", "It has no gap, as the valence and conduction bands overlap, by at least 0.11 eV.", "With spin–orbit coupling it has no gap, as the valence and conduction bands, of both spins together, overlap by at least 0.15 eV. Without it there is none, as they overlap by at least 0.11 eV. The two overlaps come from different k-points, so a change in them needn't all be the coupling's."]}, "run_times": {"relaxation_and_ground_state": ["r²SCAN single point (20 atoms, 32 k-points, spin-polarised): 23 s on 4 vCPUs (Intel Xeon).", "r²SCAN single point, 21 runs (spin-polarised): from 7 s (20 atoms, 108 k-points, light settings) to 87 s (20 atoms, 405 k-points) on 16 vCPUs (AMD EPYC), summing to 9.2 min.", "r²SCAN relaxation, 6 runs (spin-polarised): from 21 s (20 atoms, 192 k-points, 5 steps) to 57 s (40 atoms, 48 k-points, 9 steps) on 16 vCPUs, summing to 3.8 min.", "r²SCAN single point with band energies, 3 runs (20 atoms, 405 k-points, spin-polarised): from 25 s (bands at 9 k-points) to 1.9 min (bands at 242 k-points) on 16 vCPUs, summing to 2.8 min.", "r²SCAN single point with density of states (20 atoms, 81 k-points, 648-point k-mesh for the density of states, spin-polarised): 24 s on 16 vCPUs (AMD EPYC).", "r²SCAN+SOC single point with density of states (20 atoms, 81 k-points, 648-point k-mesh for the density of states): 4.7 min on 16 vCPUs (AMD EPYC).", "r²SCAN+SOC single point with band energies (20 atoms, 81 k-points, bands at 16 k-points): 1.8 min on 16 vCPUs (AMD EPYC).", "Together these used 6.0 vCPU-hours."]}}